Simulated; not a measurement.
{"formula": "MgCr2F12", "space_group": "P-1", "property": "electronic permittivity and Born charges", "method": {"name": "HSE06 perturbation theory, with the ions held, on the structure from r²SCAN+U+rVV10 (U = 1 eV on Cr), in its magnetic order", "program": "dft", "known_error": "In our tests of HSE06 on 15 magnetic insulators, beside four in which it gave no value or didn't finish, the electronic permittivity was typically 6% from the measured one, and no crystal's mean error was much over 10%, except in two compounds of Eu, whose values were 20 and 51% too high, but no tested crystal was made of layers or chains."}, "notes": ["The indices and the reflectance, at normal incidence, hold well below the gap and above the vibrations, and the polarisability is by Clausius and Mossotti's relation. A single permittivity is a mean over directions, and the single index and the reflectance follow from the mean electronic permittivity. The principal indices are listed lowest first, and the birefringence is their spread.", "Tensors have x along a and y in the plane of a and b, and a Born tensor is that of the atom at its site's listed position, with a row for each direction of the field. An element's sites are numbered in the structure's order.", "The structure's stability wasn't tested in HSE06.", "The remaining notes are on the crystal's structure and ground state.", "In our tests on five chlorides and bromides, the gap in r²SCAN with a U was up to 1.5 eV too narrow. We have tested no fluoride, whose gap may be several eV too narrow.", "r²SCAN+U+rVV10 can choose the wrong magnetic order, or give one to a crystal that really has none."], "caution": "Some of these results are doubtful; see the notes after them.", "structure": {"cell": {"a": 4.826, "b": 5.137, "c": 8.363, "alpha": 74.29, "beta": 89.72, "gamma": 63.17}, "sites": [["Mg", "1a", 0, 0, 0], ["Cr", "2i", 0.2661, 0.5094, 0.7357], ["F", "2i", 0.0092, 0.7369, 0.8632], ["F", "2i", 0.0072, 0.2719, 0.4403], ["F", "2i", 0.072, 0.2725, 0.8034], ["F", "2i", 0.4337, 0.7437, 0.7068], ["F", "2i", 0.4533, 0.7403, 0.0701], ["F", "2i", 0.5025, 0.2625, 0.6337]], "relaxed_in": "r²SCAN+U+rVV10 (U = 1 eV on Cr)", "starting_structure": "a calculated one from the Materials Project"}, "values": {"electronic_permittivity": 2.6, "refractive_index": 1.61, "principal_refractive_indices": [1.601, 1.611, 1.623], "birefringence": 0.022, "reflectance_below_the_gap": 0.055, "electronic_polarisability_Å3_per_formula_unit": 14.6, "electronic_permittivity_tensor": [[2.59, 0.02, 0.03], [0.02, 2.61, 0.01], [0.03, 0.01, 2.6]], "born_charges_e": [{"site": "Mg", "mean": 2.55, "tensor": [[2.42, -0.11, -0.44], [0.09, 2.7, -0.07], [0.43, -0.1, 2.53]]}, {"site": "Cr", "mean": 4.57, "tensor": [[4.66, 0.11, 0.23], [0.07, 4.55, 0.12], [-0.06, 0.1, 4.49]]}, {"site": "F1", "mean": -1.12, "tensor": [[-0.74, 0.33, 0.26], [0.26, -1.55, -0.7], [0.21, -0.7, -1.08]]}, {"site": "F2", "mean": -0.84, "tensor": [[-0.71, 0.18, -0.53], [0.17, -0.53, 0.32], [-0.52, 0.33, -1.28]]}, {"site": "F3", "mean": -1.13, "tensor": [[-1.61, -0.64, 0.5], [-0.62, -0.96, 0.34], [0.41, 0.28, -0.83]]}, {"site": "F4", "mean": -0.8, "tensor": [[-1.21, -0.61, 0.1], [-0.6, -0.83, 0.06], [0.15, 0.09, -0.37]]}, {"site": "F5", "mean": -1.12, "tensor": [[-1.03, 0.34, -0.59], [0.3, -0.84, 0.4], [-0.68, 0.48, -1.49]]}, {"site": "F6", "mean": -0.82, "tensor": [[-0.56, 0.36, 0.24], [0.38, -1.2, -0.51], [0.28, -0.52, -0.69]]}]}, "ground_state": {"method": "r²SCAN+U+rVV10", "program": "dft", "energy_above_hull_meV_per_atom": 0, "magnetic_order": "ferromagnetic", "kind_of_order_is_decided_in_this_method": false}, "notes_on_the_results": {"notes": ["Light that passes straight through the layers has indices of 1.605 and 1.619, which differ by 0.013.", "Where the gap without exact exchange is narrow or closed, as it is here, HSE06's electronic permittivity can be far off.", "The remaining notes are on the crystal's structure and ground state.", "The magnetic order is undecided, since the lowest states are too close to rank with confidence.", "The gap depends on the order: in r²SCAN+U+rVV10 and on the same k-points, another state, with opposed spins and no net moment, has a gap that is 0.06 eV wider."]}, "run_times": {"this_property": ["HSE06 single point (15 atoms, 60 k-points, spin-polarised): 9.0 min on 16 vCPUs (AMD EPYC).", "HSE06 DFPT permittivity and Born charges with their ground state (15 atoms, 60 k-points, further k-points of its own for the field's response, spin-polarised): 7.5 min on 32 vCPUs (AMD EPYC).", "Together these used 6.4 vCPU-hours."]}}